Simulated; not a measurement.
{"formula": "Ca2MnAs2", "space_group": "Cmc2_1", "property": "effective masses", "method": {"name": "r²SCAN without spin–orbit coupling or phonons, as the bare bands' conductivity masses, averaged over each edge's carriers at 300 K", "program": "The DFT code and BoltzTraP2 26.3.1", "known_error": "We have no test on magnets, whose masses depend strongly on the functional."}, "notes": ["A carrier's mass is the harmonic mean over directions.", "The distance to the next band is the least at one k-point, among the states within 0.1 eV of the edge.", "The masses are averaged over magnetic domains.", "The moments are held in their order, which a real crystal may have lost at 300 K. Another order, even of nearly the same energy, can halve or double a heavy mass.", "The remaining notes are on the crystal's structure and ground state.", "r²SCAN can choose the wrong magnetic order, or give one to a crystal that really has none."], "caution": "The crystal's structure or ground state is in some doubt; see the notes after the results.", "structure": {"cell": {"a": 4.225, "b": 15.911, "c": 7.267}, "sites": [["Ca", "4a", 0, 0.0343, 0], ["Ca", "4a", 0, 0.2038, 0.3388], ["Mn", "4a", 0, 0.4058, 0.1506], ["As", "4a", 0, 0.1717, 0.7393], ["As", "4a", 0, 0.4387, 0.7953]], "relaxed_in": "r²SCAN", "starting_structure": "a calculated one from the Alexandria database"}, "values": {"electron_mass_mₑ": 0.57, "electron_masses_by_direction_mₑ": {"along a": 0.29, "along b": 1.1, "along c": 1.1}, "electron_density_of_states_mass_mₑ": 0.67, "effective_density_of_conduction_states_at_300_K_per_cm3": 1.4e+19, "distance_to_the_next_conduction_band_of_its_spin_eV": 0.27, "hole_mass_mₑ": 1.7, "hole_masses_by_direction_mₑ": {"along b": 0.81, "along c": 3.2, "along a": 3.8}, "hole_density_of_states_mass_mₑ": 2.7, "effective_density_of_valence_states_at_300_K_per_cm3": 1.1e+20, "distance_to_the_next_valence_band_of_its_spin_eV": 0.01}, "ground_state": {"method": "r²SCAN", "program": "dft", "energy_above_hull_meV_per_atom": 0, "magnetic_order": "antiferromagnetic"}, "notes_on_the_results": {"notes": ["The magnetic cell is twice as large as the crystal's primitive cell. That folds the bands, so the next band can be the same one, brought from another wavevector.", "The remaining notes are on the crystal's structure and ground state.", "Without a U, the gap in r²SCAN of a compound with moments on an open d shell can be several times too narrow."]}, "run_times": {"this_property": ["r²SCAN single point with band energies, 7 runs (20 atoms, 90 k-points, spin-polarised): from 49 s (bands at 1 k-point) to 3.9 min (bands at 320 k-points) on 16 vCPUs (AMD EPYC), summing to 17 min.", "BoltzTraP2, band interpolation and Boltzmann transport (20 atoms, 14 bands, 554 irreducible k-points): 23 s on 4 vCPUs (Intel Xeon).", "Together these used 4.5 vCPU-hours."]}}